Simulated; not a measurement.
{"formula": "Ba6N3I2Cl", "space_group": "P-3m1", "property": "effective masses", "method": {"name": "r²SCAN+rVV10 without spin–orbit coupling or phonons, as the bare bands' conductivity masses, averaged over each edge's carriers at 300 K", "program": "The DFT code and BoltzTraP2 26.3.1", "known_error": "In our tests against HSE06 with spin–orbit coupling, r²SCAN's mean masses were 8% off for the electrons of 12 semiconductors and 13% off for the holes of nine, which were mostly too light."}, "notes": ["A carrier's mass is the harmonic mean over directions.", "The distance to the next band is the least at one k-point, among the states within 0.1 eV of the edge.", "The remaining notes are on the crystal's structure and ground state.", "The gap in r²SCAN+rVV10 is typically 20 to 30% too narrow, by our tests."], "structure": {"cell": {"a": 4.145, "c": 24.129}, "sites": [["Ba", "2c", 0, 0, 0.2849], ["Ba", "2d", "1/3", "2/3", 0.0601], ["Ba", "2d", "1/3", "2/3", 0.5948], ["N", "1a", 0, 0, 0], ["N", "2d", "1/3", "2/3", 0.3452], ["I", "2d", "1/3", "2/3", 0.8275], ["Cl", "1b", 0, 0, 0.5]], "relaxed_in": "r²SCAN+rVV10", "starting_structure": "a calculated one, made by putting other elements into a structure from the Materials Project or the Crystallography Open Database and relaxing it with the learned potential PET-OMat"}, "values": {"electron_mass_mₑ": 0.66, "electron_masses_by_direction_mₑ": {"in the ab plane": 0.54, "along c": 1.2}, "electron_density_of_states_mass_mₑ": 1.4, "effective_density_of_conduction_states_at_300_K_per_cm3": 4.3e+19, "conduction_bottom_at": "M", "distance_to_the_next_conduction_band_eV": 0.08, "hole_mass_mₑ": 2.3, "hole_masses_by_direction_mₑ": {"in the ab plane": 1.8, "along c": 4.4}, "hole_density_of_states_mass_mₑ": 4.9, "effective_density_of_valence_states_at_300_K_per_cm3": 2.7e+20, "valence_top_at": "M", "distance_to_the_next_valence_band_eV": 0.01}, "ground_state": {"method": "r²SCAN+rVV10", "program": "dft", "energy_above_hull_meV_per_atom": 2, "magnetic_order": "none"}, "run_times": {"this_property": ["r²SCAN+rVV10 single point with band energies (12 atoms, 36 k-points, bands at 28 k-points): 23 s on 4 vCPUs (Intel Xeon).", "r²SCAN+rVV10 single point with band energies, 4 runs (12 atoms, 36 k-points): from 6 s (bands at 103 k-points) to 19 s (bands at 320 k-points) on 16 vCPUs (AMD EPYC), summing to 52 s.", "BoltzTraP2, band interpolation and Boltzmann transport (12 atoms, 12 bands, 249 irreducible k-points): 6 s on 4 vCPUs (Intel Xeon).", "Together these used 16 vCPU-minutes."]}}